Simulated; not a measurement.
{"formula": "Cu2MgTiS4", "space_group": "I-42m", "property": "point defect", "of": {"defect": "Cu on Mg's site"}, "method": {"name": "HSE06 supercell at one k-point, with the atoms held where r²SCAN left them after a search in PBEsol, and corrected for its size", "program": "VASP 6.6.1, with our DFT code for the band gap and the permittivities, and pydefect 0.10.1 for the correction"}, "notes": ["Charges from +1 to −3 were calculated, in a supercell of 48 atoms whose images lie 10.1 Å apart. There, at one mean-value k-point, away from Γ, VASP relaxed 15 defect structures with PBEsol, and then, with r²SCAN, the best at each charge that the defect held. A relaxation stops, often at its first step in the second functional, once it is predicted to gain under 4 meV more in the first or 8 meV in the second, and that gain is counted. One that runs out of steps may have up to 50 meV left. The size correction (after Kumagai and Oba) uses a static permittivity of 11.0 to 13.0 by axis.", "Where Cu has a partly filled d or f shell, its levels are less sure, since its structures and spins come from semilocal functionals, and a hybrid too can misplace such a shell.", "Each charge's spin was chosen at a k-point that splits degenerate levels, and in PBEsol unless another came close there, so a higher one may be the true one. Only the nearest neighbours are listed, so longer bonds may be left out.", "The remaining notes are on the crystal's structure and ground state.", "r²SCAN puts Cu's and Ag's filled d levels too high, so such a compound's gap is typically 0.6 to 1.1 eV too narrow, and can close."], "caution": "Some of these results are doubtful; see the notes after them.", "values": {"host_band_gap_eV": 1.95, "stable_charges": [0, -1], "further_charges_may_be_stable": true, "transition_levels": [{"charges": "0/-1", "above_valence_band_eV": null, "below_conduction_band_eV": null}]}, "structure": {"cell": {"a": 5.466, "c": 10.481}, "sites": [["Cu", "4d", 0, 0.5, 0.25], ["Mg", "2a", 0, 0, 0], ["Ti", "2b", 0, 0, 0.5], ["S", "8i", 0.2373, 0.2373, 0.3694]], "relaxed_in": "r²SCAN", "starting_structure": "a calculated one from the Alexandria database"}, "ground_state": {"method": "r²SCAN", "program": "our DFT code", "energy_above_hull_meV_per_atom": 45, "magnetic_order": "none"}, "notes_on_the_results": {"notes": ["VASP then ran HSE06 on three of the defect's structures and on the perfect cell, with the atoms held. Those are the states that were stable in r²SCAN or might become so, with any other spin that lay lowest in PBEsol but that neither of the two could hold, and the hybrid hasn't tested any other charge. The valence-band top is the perfect cell's highest level, moved by r²SCAN's step from its k-point to the true top, and the gap of 1.9 eV is HSE06's by our DFT code.", "A carrier is widely spread in the hybrid. In so small a cell its exchange with itself and the size correction then make its level too deep, so that isn't settled. In our tests such acceptors came out 0.15 to 0.35 eV deeper than measured.", "A charge of +1 isn't counted, since its last carriers are probably the band's own, which only so small a cell holds near the defect.", "As the Fermi level rises through the gap, the defect's charge seems to go from +1 to 0, then −1. (+1/0) isn't settled, and came out 0.02 eV above the valence-band top and 1.93 eV below the conduction-band bottom. (0/−1) isn't settled, and came out 0.39 eV above the valence-band top and 1.56 eV below the conduction-band bottom.", "Counting from the valence-band top, the study from r²SCAN's energies, in the same gap, has (0/−1) at 0.13 eV. Not all of that study's levels are settled.", "At a charge of −1, it has 4 S at 2.32 Å, where Mg had 4 S at 2.45 Å. At a charge of 0, with one unpaired electron and 36% of the atoms' spin on one Cu, it has 4 S at 2.30 to 2.33 Å, where Mg had 4 S at 2.45 Å. At a charge of +1, with two unpaired electrons, it has 4 S at 2.29 to 2.33 Å, where Mg had 4 S at 2.45 Å.", "At a charge of +1 a carrier has a wide orbital, which in so small a cell gains up to 0.14 eV too much by exchange with itself, so it may be bound that much less."], "on_the_method": {"known_error": "This sort of defect wasn't checked systematically, but donors' levels deeper than 0.1 eV were 0.3 eV from measured ones on average, and anion vacancies' 0.5 eV."}}, "run_times": {"this_property": ["Our DFT code, r²SCAN single point (8 atoms, 75 k-points): 9 s on 4 vCPUs (Intel Xeon).", "Our DFT code, HSE06 single point with band energies (8 atoms, 5×5×5 k-mesh, bands at 4 k-points): 45 s on 16 vCPUs (AMD EPYC).", "Our DFT code, r²SCAN single point with band energies (8 atoms, 147 k-points, bands at 4 k-points): 10 s on 4 vCPUs (Intel Xeon).", "Our DFT code, r²SCAN DFPT Γ-point phonons, permittivity and Born charges with their ground state (8 atoms, 147 k-points, further k-points of its own for the field's response): 55 s on 16 vCPUs (Intel Xeon).", "pydefect, finite-size charge corrections, 17 runs: 2 to 3 s each on 4 vCPUs (AMD EPYC), summing to 35 s.", "Its runs, timed or not, include those on the perfect crystal, and the semilocal search for the defect's structures."]}}